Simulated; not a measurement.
{"formula": "Rb2Cd3(SO4)3(OH)2·2H2O", "space_group": "Cmc2_1", "property": "refractive index and optical absorption", "method": {"name": "r²SCAN by independent particles, moved to HSE06's gap, without excitons, local fields, phonons or spin–orbit coupling", "program": "dft", "known_error": "In our tests on 54 crystals with direct gaps over 1.2 eV, it missed the refractive index measured below the gap by 3% on average, while Abbe numbers were about a quarter too high, and absorption near the edge was often only half the measured."}, "notes": ["The remaining notes are on the crystal's structure and ground state.", "The gap in r²SCAN is typically 20 to 30% too narrow, by our tests."], "structure": {"cell": {"a": 18.438, "b": 8.113, "c": 10.268}, "sites": [["Rb", "8b", 0.1871, 0.0418, 0], ["Cd", "4a", 0, 0.1857, 0.2677], ["Cd", "8b", 0.0941, 0.4655, 0.5572], ["H", "4a", 0, 0.4319, 0.3886], ["H", "4a", 0, 0.4508, 0.7502], ["H", "8b", 0.0897, 0.1823, 0.7169], ["H", "8b", 0.1696, 0.2504, 0.7234], ["S", "4a", 0, 0.1904, 0.9387], ["S", "8b", 0.181, 0.3003, 0.2759], ["O", "4a", 0, 0.0806, 0.0536], ["O", "4a", 0, 0.0905, 0.8157], ["O", "4a", 0, 0.3421, 0.4502], ["O", "4a", 0, 0.4599, 0.188], ["O", "8b", 0.066, 0.2941, 0.9362], ["O", "8b", 0.125, 0.1679, 0.2695], ["O", "8b", 0.1286, 0.2278, 0.664], ["O", "8b", 0.1629, 0.422, 0.3776], ["O", "8b", 0.1858, 0.3837, 0.1465], ["O", "8b", 0.2514, 0.223, 0.3058]], "relaxed_in": "r²SCAN", "starting_structure": "a calculated one from the Materials Project"}, "values": {"refractive_index_at_long_wavelengths": 1.6, "electronic_permittivity": 2.55, "refractive_index_at_589_nm": 1.61, "refractive_index_at_589_nm_by_polarisation": {"along a": 1.62, "along b": 1.6, "along c": 1.61}, "birefringence_at_long_wavelengths": 0.016, "birefringence_at_589_nm": 0.016, "abbe_number": 66, "onset_of_direct_absorption_at_1_per_μm_eV": 5.51, "onset_above_band_gap_eV": 0.28, "onset_of_direct_absorption_at_10_per_μm_eV": 7.34, "direct_absorption_at_589_nm_per_μm": 0, "efficiency_of_an_ideal_solar_cell_0.5_μm_thick_by_direct_absorption_percent": 0.0}, "ground_state": {"method": "r²SCAN", "program": "dft", "energy_above_hull_meV_per_atom": 12, "magnetic_order": "none"}, "notes_on_the_results": {"notes": ["Every transition is moved up by 1.17 eV, which makes the least direct gap 5.28 eV, as in HSE06. The band gap in HSE06 is 5.22 eV, and without phonons nothing is absorbed between the two.", "The transition across r²SCAN's least direct gap, at Γ, is weak: its Kane energy 2|p|²/m is 0.28 eV, as a mean over polarisations (0.00 along a, 0.00 along b and 0.85 along c). The first transition at that point whose mean Kane energy is 1 eV or more lies 1.49 eV higher.", "Some polarisation reaches 1 per μm at 5.33 eV, and at 6.11 eV all of them do, a spread of 0.78 eV. By axis, it is first reached at 6.11 eV along a, 5.97 eV along b and 5.33 eV along c.", "Up to 12 eV, the mean ε₂, smoothed by 0.1 eV, has peaks of 1.2 at 8.1 eV, 1.8 at 10.0 eV and 2.5 at 11.3 eV.", "The onsets share the error of HSE06's gap. In our tests on crystals other than halides to which it gave 4 to 6 eV, HSE06 missed 14 measured band gaps by 0.4 eV on average, nearly always too narrow, and 28 edges of absorption by as much, either way."]}, "run_times": {"this_property": ["HSE06 single point with band energies (60 atoms, 6 k-points, bands at 4 k-points): 46 s on 16 vCPUs (AMD EPYC).", "r²SCAN single point with independent-particle optics (60 atoms, 24 k-points, 12-point k-mesh for the optics, 367 bands, k·p interpolation between the k-points): 72 s on 16 vCPUs (AMD EPYC).", "r²SCAN single point with independent-particle optics (60 atoms, 24 k-points, 1 k-point for the optics, 99 empty bands): 49 s on 16 vCPUs (AMD EPYC).", "Together these used 45 vCPU-minutes."]}}